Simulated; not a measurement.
{"formula": "PuAuBi2", "space_group": "P4/nmm", "property": "magnetic ground state among collinear orders", "method": {"name": "r²SCAN+rVV10", "program": "dft", "known_error": "On compounds of Ce, Yb and the actinides in our tests, it told rightly whether a magnet has a net moment or is an antiferromagnet in 29 of 41, and gave moments to 30 of 43 that have no magnetic order."}, "notes": ["The moments are spins alone, and a site's is that within a sphere whose radius is about 0.4 of its atom's shortest bond.", "A label such as Bi2 counts that element's sites, in the structure's order.", "The values with spin–orbit coupling rest on a further run, with no atom moved and the spins started along c. All the others leave it out. A small change in an actinide's spin doesn't show that the coupling matters little.", "A partly filled 5f shell has several states in r²SCAN, and a calculation can end in one that is up to 0.1 eV per atom above the lowest, with another gap and another ranking of the magnetic orders. In our tests, r²SCAN's volumes for metals with moments on plutonium ran from 6% too small to 10% too large.", "The moments on plutonium are the spins alone, without the orbital moment, which opposes the spin and is usually as large or larger. The real moments on plutonium, and their order, may be quite different, and in many such metals they vanish. With five 5f electrons plutonium's real moment is about 1 μB at most, and with six it is zero, so a larger spin here doesn't mean a larger real moment.", "The fillings of the 5f orbitals in these states weren't compared, so some of the difference between them may not be a coupling of the spins.", "DFT can miss strong correlation in the 5f bands of plutonium, so the real states at the Fermi level may be quite different.", "r²SCAN+rVV10 can give a metal moments that are too large, or that the real one lacks, and can choose the wrong order."], "caution": "Some of these results are doubtful; see the notes after them.", "values": {"magnetic_order": "antiferromagnetic", "kind_of_order_is_decided_in_this_method": true, "net_moment_μB_per_formula_unit": 0.0, "site_moments_μB": {"Pu": [5.19, -5.19], "Bi2": [0.06, -0.06]}, "with_spin_orbit": {"sizes_of_spin_moments_μB": {"Pu": 4.96}}, "without_it_on_the_same_k_points": {"sizes_of_spin_moments_μB": {"Pu": 5.18}}, "list_of_orders": [{"order": "the ground state's order (spins opposed in none of the Pu–Pu pairs at 4.62 Å, all at 5.65 Å and all at 6.14 Å)", "energy_meV_per_magnetic_atom": -89}, {"order": "spins opposed in half of the Pu–Pu pairs at 4.62 Å, half at 5.65 Å and half at 6.14 Å", "energy_meV_per_magnetic_atom": -60}, {"order": "spins opposed in none of the Pu–Pu pairs at 4.62 Å, all at 5.65 Å and none at 6.14 Å", "energy_meV_per_magnetic_atom": -58}, {"order": "spins opposed in all of the Pu–Pu pairs at 4.62 Å, half at 5.65 Å and half at 6.14 Å", "energy_meV_per_magnetic_atom": -46}, {"order": "parallel spins", "energy_meV_per_magnetic_atom": 0}]}, "structure": {"origin_choice": 2, "cell": {"a": 4.608, "c": 9.8}, "sites": [["Pu", "2c", 0.25, 0.25, 0.2344], ["Au", "2a", 0.75, 0.25, 0], ["Bi", "2b", 0.75, 0.25, 0.5], ["Bi", "2c", 0.25, 0.25, 0.8081]], "relaxed_in": "r²SCAN+rVV10", "starting_structure": "a guess, made by putting other elements into another crystal's structure, and relaxing or resizing it with learned potentials"}, "ground_state": {"method": "r²SCAN+rVV10", "program": "dft", "energy_above_hull_meV_per_atom": 0}, "notes_on_the_results": {"notes": ["By their coarse meshes of k-points, the list's energies can be several meV off.", "Spins are parallel out to 4.61 Å, and opposed in all of the Pu–Pu pairs at 5.63 Å and in all at 6.14 Å. The spins form alternating (001) layers, 4.6 to 5.2 Å apart.", "This is the lowest state found from six collinear starts. The list's distances and energies, per Pu, are from rougher runs with fewer k-points, on the structure relaxed from parallel spins. With the two compared states relaxed and with the full k-points, this state lies 96 meV per Pu below parallel spins. The list leaves out further states, from −45 up.", "Spin–orbit coupling takes the ground state's density of states at the Fermi level from 0.63 to 0.83 per eV per atom. So large a change may come from a sharp peak, and is then unreliable."]}}